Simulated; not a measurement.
{"formula": "Y6Ag5Zn", "space_group": "Cmmm", "property": "relaxed structure and formation energy", "method": {"name": "r²SCAN", "program": "dft", "known_error": "On alloys and other crystals with few anions or none in our tests, it missed measured formation enthalpies by 0.05 eV per atom and volumes by 1.5% on average. Its competing phases and elements may have used any of our builds. Put on one zero, their energies agreed within 0.13 meV per atom in nine of ten, but about one magnetic run in fifty ended in another state."}, "notes": ["A learned potential took the relaxation's first steps, and DFT finished it. No distortion of lower symmetry was looked for, except any that an order of spins or orbitals brings, so the crystal may be unstable against one.", "The hull is built from a list of measured and predicted phases of these elements, in the same method. Most of those were relaxed by a learned potential and then loosely by DFT, which in a few left the potential's cell as it was.", "In our tests the cohesive energies of 22 transition metals missed by 0.4 eV per atom on average, and a compound carries its elements' errors in proportion.", "The states at the Fermi level are averaged over about 0.1 eV.", "A label such as Y1 counts that element's sites, in the structure's order.", "The formation energy is relative to hcp Y (ferromagnetic in r²SCAN, unlike the real metal; the moments lower that metal by about 40 meV per Y atom), fcc Ag and hcp Zn.", "Our list of phases has no other structure of this formula, so none was compared."], "structure": {"cell": {"a": 5.12, "b": 15.356, "c": 7.215}, "sites": [["Y", "4k", 0, 0, 0.2514], ["Y", "8n", 0, 0.3342, 0.2511], ["Ag", "2b", 0.5, 0, 0], ["Ag", "4i", 0, 0.1677, 0], ["Ag", "4j", 0, 0.1642, 0.5], ["Zn", "2c", 0.5, 0, 0.5]], "relaxed_in": "r²SCAN", "before_relaxation": {"source": "a calculated one from the Alexandria database", "space_group": "Cmmm", "cell": {"a": 5.155, "b": 15.44, "c": 7.238}, "sites": [["Y", "4k", 0, 0, 0.2518], ["Y", "8n", 0, 0.3342, 0.2511], ["Ag", "2b", 0.5, 0, 0], ["Ag", "4i", 0, 0.1673, 0], ["Ag", "4j", 0, 0.1648, 0.5], ["Zn", "2c", 0.5, 0, 0.5]]}}, "values": {"formation_energy_eV_per_atom": -0.334, "energy_above_hull_meV_per_atom": 2, "cohesive_energy_eV_per_atom": 3.71, "band_gap_eV": 0.0, "states_at_fermi_level_per_eV_per_atom": 0.54, "unenhanced_sommerfeld_coefficient_mJ_per_K2_per_mol_of_atoms": 1.27, "density_g_per_cm3": 6.66, "volume_Å3_per_atom": 23.63, "magnetic_order": "none", "dimensions_of_bonding": 3, "is_polar": false, "nearest_neighbours_Å": {"Y–Ag": 3.09, "Y–Zn": 3.12}, "neighbours": {"Y1": "6 Ag (2 at 3.09, 2 at 3.14 and 2 at 3.15 Å), 2 Zn at 3.13 Å and 6 Y (1 at 3.59, 4 at 3.61 and 1 at 3.63 Å)", "Y2": "1 Zn at 3.12 Å, 7 Ag (4 at 3.13, 2 at 3.14 and 1 at 3.17 Å) and 6 Y at 3.59 to 3.64 Å", "Ag1": "8 Y (4 at 3.13 and 4 at 3.14 Å), 2 Zn at 3.61 Å and 4 Ag at 3.63 Å", "Ag2": "8 Y (2 at 3.13, 4 at 3.14 and 2 at 3.15 Å) and 6 Ag (2 at 3.60, 2 at 3.61 and 2 at 3.63 Å)", "Ag3": "8 Y (2 at 3.09, 4 at 3.13 and 2 at 3.17 Å), 2 Zn at 3.59 Å and 4 Ag (2 at 3.61 and 2 at 3.67 Å)", "Zn": "8 Y (4 at 3.12 and 4 at 3.13 Å)"}, "lowest_mixture_of_other_formulas": [{"formula": "YAg", "space_group": "Pm-3m", "share_of_atoms": 0.5, "formation_energy_eV_per_atom": -0.323, "structure_is_from": "the Materials Project"}, {"formula": "Y3Ag2Zn", "space_group": "P4/mmm", "share_of_atoms": 0.5, "formation_energy_eV_per_atom": -0.349, "structure_is_from": "Alexandria"}], "energy_above_that_mixture_meV_per_atom": 2}, "notes_on_the_results": {"notes": ["The relaxed crystal is itself among the listed phases, one from Alexandria.", "No lower state came from starting with parallel or opposed spins."]}, "run_times": {"relaxation_and_ground_state": ["The learned potential PET-MAD, first guess at the structure, which DFT may not use (12 atoms): 16 s on 4 vCPUs (AMD EPYC).", "r²SCAN single point, 3 runs (12 atoms): from 15 s (160 k-points, light settings) to 24 s (48 k-points, spin-polarised) on 4 vCPUs (AMD EPYC), summing to 56 s.", "r²SCAN single point, 9 runs: from 7 s (12 atoms, 320 k-points) to 27 s (24 atoms, 72 k-points, spin-polarised, light settings) on 16 vCPUs (AMD EPYC), summing to 2.2 min.", "r²SCAN relaxation (12 atoms, 144 k-points, 4 steps): 12 s on 16 vCPUs (AMD EPYC).", "r²SCAN single point with band energies (12 atoms, 160 k-points, bands at 152 k-points): 18 s on 16 vCPUs (AMD EPYC).", "Together these used 47 vCPU-minutes."]}}